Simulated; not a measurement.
{"formula": "Y5Ga3", "space_group": "P4/ncc", "property": "surface energy and work function", "of": {"face": "(1 0 1)", "termination": "2 Y, with Y at 0.11 Å beneath it as cut"}, "method": {"name": "r²SCAN on a slab", "program": "dft", "known_error": "In our r²SCAN tests on four faces of Fe and Ni, work functions were 0.25 to 1.0 eV too low, and Fe's mean surface energy matched measurement; other magnets' are untested."}, "notes": ["The slab was started in the crystal's magnetic order, and no other was tried at the face.", "The surface stress is rough: in our test on one face of a metal, it went from 0.8 to 1.9 N/m with the mesh and the thickness.", "The cut parts a slightly buckled plane of atoms, and a face that ends in the whole plane can have very different values.", "The cut breaks 22.7 Y–Y (3.42 to 3.93 Å), 17.9 Y–Ga (3.03 to 3.80 Å) and 1.6 Ga–Ga (2.63 Å) bonds per nm², for the two new faces together.", "The slab is bare and stoichiometric. A learned potential (PET-OMat) chose its cut and starting positions, from which r²SCAN relaxed it. A reconstruction may have been missed, and no other thickness was tried."], "caution": "The crystal's structure or ground state is in some doubt; see the notes after the results.", "values": {"surface_energy_J_per_m2": 1.22, "work_function_eV": 3.07, "tensile_surface_stress_averaged_over_directions_N_per_m": 1.0, "outer_atoms_move_out_from_slab_middle_A": {"Y": {"least": -0.3, "greatest": -0.1}}}, "structure": {"origin_choice": 2, "cell": {"a": 7.644, "c": 14.175}, "sites": [["Y", "4c", 0.25, 0.25, 0.2363], ["Y", "16g", 0.0878, 0.5726, 0.3961], ["Ga", "4c", 0.25, 0.25, 0.0044], ["Ga", "8f", 0.1282, 0.8718, 0.25]], "relaxed_in": "r²SCAN", "starting_structure": "a measured one from the Crystallography Open Database", "slab": {"atoms": 64, "thickness_A": 13.5, "surface_cell": {"a": 7.64, "b": 16.1, "gamma": 90.0}}}, "ground_state": {"method": "r²SCAN", "program": "dft", "energy_above_hull_meV_per_atom": 10, "magnetic_order": "ferromagnetic", "kind_of_order_is_decided_in_this_method": false}, "notes_on_the_results": {"notes": ["Another cut of this face gives 1.27 J/m².", "The remaining notes are on the crystal's structure and ground state.", "The magnetic order is undecided, since the lowest states are too close to rank with confidence. DFT often gives a metal weak moments that the real one lacks, so this one's may not be real."]}, "run_times": {"this_property": ["The learned potential PET-OMat, first guess at the structure, which DFT may not use (32 atoms): 10 s on 4 vCPUs (AMD EPYC).", "The learned potential PET-OMat, screening and relaxations of candidate slabs, 3 runs (at most 96 atoms): from 51 s (1 face) to 4.5 min (11 faces) on 16 vCPUs (Intel Xeon), summing to 6.2 min.", "r²SCAN relaxation in a fixed cell, 5 runs (spin-polarised, cell with vacuum): from 56 s (32 atoms, 25 k-points, 6 steps) to 19 min (64 atoms, 15 k-points, 6 steps) on 16 vCPUs, summing to 34 min.", "r²SCAN single point, 8 runs (spin-polarised): from 3.0 min (32 atoms, 64 k-points, cell with vacuum) to 29 min (64 atoms, 32 k-points, cell with vacuum) on 16 vCPUs, summing to 97 min.", "Together these used 37 vCPU-hours.", "These runs were for 5 cuts of its faces together."]}}